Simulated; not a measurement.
{"formula": "CaVF6", "space_group": "P-1", "property": "relaxed structure and formation energy", "method": {"name": "r²SCAN+U (U = 1 eV on V)", "program": "dft", "known_error": "On oxides and halides with a U in our tests, it missed measured formation enthalpies by 0.03 eV per atom and volumes by 1% on average. Its competing phases and elements may have used any of our builds. Put on one zero, their energies agreed within 0.13 meV per atom in nine of ten, but about one magnetic run in fifty ended in another state."}, "notes": ["A learned potential took the relaxation's first steps, and DFT finished it. No distortion of lower symmetry was looked for, except any that an order of spins or orbitals brings, so the crystal may be unstable against one.", "The hull is built from a list of measured and predicted phases of these elements, in the same method. Most of those were relaxed by a learned potential and then loosely by DFT, which in a few left the potential's cell as it was.", "The energies of the metals with a U, and of O₂, F₂ and Cl₂, each have a shift that is fitted to measured formation enthalpies.", "In our tests on fluorides of Cr and Co, the method favoured the metal's higher valence by about 0.2 eV per metal atom, which bears on the energy above the hull.", "A label such as F1 counts that element's sites, in the structure's order.", "The crystal's structure is within 0.1 Å of space group R-3.", "The formation energy is relative to fcc Ca, V's fitted energy and F₂'s fitted energy.", "In our tests on five chlorides and bromides, the gap in r²SCAN with a U was up to 1.5 eV too narrow. We have tested no fluoride, whose gap may be several eV too narrow.", "r²SCAN+U can choose the wrong magnetic order, or give one to a crystal that really has none.", "A U can give moments to a compound with one d electron that really has none, as it does the metal SrVO₃, and VO₂, whose ions really pair.", "With a U, an order of the d orbitals can distort a crystal far more than it really does."], "caution": "Some of these results are doubtful; see the notes after them.", "values": {"formation_energy_eV_per_atom": -3.495, "energy_above_hull_meV_per_atom": 0, "band_gap_eV": 1.4, "gap_is_direct": false, "least_direct_gap_eV": 1.45, "density_g_per_cm3": 2.83, "volume_Å3_per_atom": 15.03, "magnetic_order": "ferromagnetic", "kind_of_order_is_decided_in_this_method": false, "net_moment_μB_per_formula_unit": 1.0, "dimensions_of_bonding": 3, "is_polar": false, "nearest_neighbours_Å": {"V–F": 1.84, "Ca–F": 2.24}, "neighbours": {"Ca": "6 F (2 at 2.24, 2 at 2.26 and 2 at 2.27 Å) [CaF₆ octahedron]", "V": "6 F (4 at 1.84 and 2 at 1.86 Å) [VF₆ octahedron]", "F1": "1 V at 1.86 Å and 1 Ca at 2.24 Å", "F2": "1 V at 1.84 Å and 1 Ca at 2.26 Å", "F3": "1 V at 1.84 Å and 1 Ca at 2.27 Å"}, "shortest_distances_of_other_pairs_Å": {"Ca–V": 3.92}, "lowest_mixture_of_other_formulas": [{"formula": "Ca2VF8", "space_group": "C2/m", "share_of_atoms": 0.688, "formation_energy_eV_per_atom": -3.712, "structure_is_by_analogy": true}, {"formula": "VF4", "space_group": "P2_1/c", "share_of_atoms": 0.312, "formation_energy_eV_per_atom": -2.985}], "energy_above_that_mixture_meV_per_atom": -10}, "structure": {"cell": {"a": 5.362, "b": 5.362, "c": 5.699, "alpha": 62.45, "beta": 62.12, "gamma": 60.53}, "sites": [["Ca", "1a", 0, 0, 0], ["V", "1h", 0.5, 0.5, 0.5], ["F", "2i", 0.1621, 0.7211, 0.7267], ["F", "2i", 0.2832, 0.6158, 0.2721], ["F", "2i", 0.3909, 0.167, 0.7203]], "relaxed_in": "r²SCAN+U (U = 1 eV on V)", "before_relaxation": {"source": "a calculated one from the Open Quantum Materials Database", "space_group": "Fm-3m", "cell": {"a": 7.994}, "sites": [["Ca", "4a", 0, 0, 0], ["V", "4b", 0.5, 0.5, 0.5], ["F", "24e", 0.2706, 0, 0]]}}, "notes_on_the_results": {"notes": ["The lowest orders that were compared lie within 1 meV per magnetic atom of each other, so in this method the crystal would order only below about 10 K, if at all, unless other pairs of spins couple more strongly.", "The crystal's relaxation moved far from the starting structure.", "The crystal's relaxation began in space group Fm-3m with 8 atoms in the primitive cell, and didn't keep that symmetry.", "Through its 6 F, Ca shares corners with 6 V. Through its 6 F, V shares corners with 6 Ca.", "Another structure of this formula, one from OQMD in space group Fm-3m, lies 4 meV per atom above the crystal, which counts as a tie, and its volume is about 14% larger.", "The magnetic order is undecided, since the lowest states are too close to rank with confidence.", "The gap depends on the order: in r²SCAN+U and on the same k-points, another state, with opposed spins and no net moment, has a gap that is 0.07 eV wider.", "Occupations of the d shells' natural orbitals, out of 1 for each spin, with U = 1 eV on V: V, majority 0.98, 0.30, 0.28, 0.19, 0.18 and minority 0.27, 0.26, 0.16 × 2, 0.12.", "The electrons with a U may settle in several states, and this is the lowest that a search found in this cell. The orbitals with a U have less symmetry than the starting structure, and the atoms were free to follow.", "The band gap is indirect, from the zone-boundary point k = (0, 0, 0.5) to Γ. Both edges of the gap belong to the majority spin. The least direct gap within one spin lies at a point near k = (0.11, 0.38, 0.43). Here k is in the reciprocal axes of the conventional cell."]}, "run_times": {"relaxation_and_ground_state": ["The learned potential PET-OMat, first guess at the structure, which DFT may not use (8 atoms): 7 s on 4 vCPUs (Intel Xeon).", "r²SCAN+U single point (8 atoms, 4×4×4 k-mesh, spin-polarised): 9 s on 4 vCPUs (AMD EPYC).", "r²SCAN+U search for the lowest filling of the orbitals, 3 runs (8 atoms, spin-polarised, light settings): from 6 s (3×3×3 k-mesh) to 60 s (16 k-points) on 4 vCPUs (AMD EPYC), summing to 1.7 min.", "r²SCAN+U single point, 14 runs (8 atoms): from 8 s to 12 s (both of those: 4×4×4 k-mesh, spin-polarised) on 4 vCPUs (AMD EPYC), summing to 2.0 min.", "r²SCAN+U single point, 8 runs (16 atoms, spin-polarised): from 5 s (40 k-points, light settings) to 24 s (196 k-points) on 16 vCPUs (AMD EPYC), summing to 77 s.", "r²SCAN+U relaxation, 3 runs (8 atoms, 4×4×4 k-mesh, spin-polarised): from 15 s (6 steps) to 1.9 min (23 steps) on 4 vCPUs (AMD EPYC), summing to 2.4 min.", "r²SCAN+U relaxation, 3 runs (8 atoms, spin-polarised, 2 steps): from 15 s (100 k-points) to 20 s (392 k-points) on 16 vCPUs (AMD EPYC), summing to 55 s.", "r²SCAN+U single point with band energies, 2 runs (8 atoms, 392 k-points, spin-polarised): 14 s (bands at 52 k-points) and 26 s (bands at 260 k-points) on 16 vCPUs (AMD EPYC).", "Together these used 71 vCPU-minutes."]}}